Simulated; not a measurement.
{"formula": "LiTlHPO3", "space_group": "C2", "property": "piezoelectric response", "method": {"name": "r²SCAN+rVV10, from the Berry phases and stresses of strained cells, the Born charges and the vibrations at Γ, at 0 K, with the response to a field in r²SCAN", "program": "dft", "known_error": "In our tests of r²SCAN on three crystals like wurtzite, d₃₃ was 2 to 20% from the measured one, and a soft crystal's coefficients, or those whose electrons' and atoms' parts largely cancel, can be much further off."}, "notes": ["The H nuclei's zero-point motion is left out, and can change the response greatly where a hydrogen bond is short or a group of atoms turns easily.", "The coefficients are the independent ones of one domain, in Voigt's notation, with x along a and y in the plane of a and b. e is for a held strain, and d for a free crystal. Both change sign in the inverted crystal.", "The values leave out spin–orbit coupling.", "The remaining notes are on the crystal's structure and ground state.", "The gap in r²SCAN+rVV10 is typically 20 to 30% too narrow, by our tests.", "With spin–orbit coupling a gap in r²SCAN+rVV10 is usually too narrow, so it needn't be nearer the real one than the gap without."], "values": {"largest_longitudinal_e_C_per_m2": 0.21, "largest_longitudinal_d_pC_per_N": 5.5, "largest_shear_d_pC_per_N": 11.3, "size_of_hydrostatic_d_pC_per_N": 0.6, "largest_longitudinal_g_mV_m_per_N": 55.1, "largest_thickness_coupling_k2_percent": 0.8, "largest_shear_thickness_coupling_k2_percent": 2.1, "largest_clamped_film_e31f_C_per_m2": 0.16, "largest_harvesting_figure_GPa": 0.3, "e_C_per_m2": {"e14": 0.14, "e16": -0.1, "e21": 0.02, "e22": -0.17, "e23": -0.08, "e25": 0.04, "e34": -0.08, "e36": 0.01}, "d_pC_per_N": {"d14": 8.8, "d16": -7.9, "d21": 4.2, "d22": -3.8, "d23": -1.0, "d25": 3.6, "d34": -6.1, "d36": -0.4}, "elastic_constants_GPa": {"C11": 32.0, "C12": 21.8, "C13": 22.6, "C22": 59.7, "C23": 26.2, "C33": 59.1, "C44": 13.3, "C55": 8.2, "C66": 10.5, "C15": -1.7, "C25": -3.6, "C35": -6.4, "C46": -2.4}}, "structure": {"cell": {"a": 14.194, "b": 5.006, "c": 5.317, "beta": 90.73}, "sites": [["Li", "4c", 0.2483, 0, 0.1843], ["Tl", "4c", 0.0891, 0.0319, 0.7497], ["H", "4c", 0.0568, 0.6013, 0.2177], ["P", "4c", 0.1429, 0.4919, 0.3083], ["O", "4c", 0.1362, 0.1904, 0.268], ["O", "4c", 0.1494, 0.5633, 0.5871], ["O", "4c", 0.2202, 0.6218, 0.1512]], "relaxed_in": "r²SCAN+rVV10", "starting_structure": "a measured one from the Crystallography Open Database"}, "ground_state": {"method": "r²SCAN+rVV10", "program": "dft", "energy_above_hull_meV_per_atom": 1, "magnetic_order": "none"}, "notes_on_the_results": {"notes": ["The longitudinal e is largest in size along (x, y, z) = (−0.42, 0.76, 0.49), at −0.21 C/m². Of that, −0.04 comes from the electrons with the atoms held, and −0.17 from the atoms' shifts, to which the vibration at 1071 cm⁻¹ (58% O and 42% P, by kinetic energy) gives −0.09.", "A plate's most nearly longitudinal thickness vibration has a coupling k² of up to 0.8%, with the plate's normal along (x, y, z) = (−0.59, 0.70, 0.40). Along it, the static permittivity with the cell held is 10.5, and the stiffness against stretching is 53 GPa. A shear thickness vibration's k² is up to 2.1%, with the normal along (x, y, z) = (−0.86, 0.00, 0.51). Its motion is along (x, y, z) = (0.00, 1.00, 0.00), with an e of 0.16 C/m² in size and a stiffness at zero field of 13.3 GPa. The static permittivity along that normal is 10.2.", "In a film that its substrate holds in the plane, the transverse coefficient e₃₁,f, which is the charge on its faces for a stretch in the plane, is up to 0.16 C/m² in size, with the film's normal along (x, y, z) = (−0.82, 0.49, 0.29). With that normal, e₃₁,f is +0.16 C/m² for a stretch along (x, y, z) = (0.24, 0.77, −0.59), against +0.02 for one across that. Of the +0.16, +0.34 comes from the electrons with the atoms held, and −0.18 from the atoms' shifts, to which the vibration at 1073 cm⁻¹ (57% O and 43% P, by kinetic energy) gives −0.23. The harvesting figure e₃₁,f²/ε is up to 0.30 GPa, with the normal along (x, y, z) = (−0.84, 0.47, 0.26), where the film's relative permittivity is 10.1.", "In size, the largest longitudinal d is 5.5 pC/N, along (x, y, z) = (−0.43, 0.70, 0.57). The largest voltage coefficient g of a plate with electrodes on its faces, which is d over the free crystal's permittivity, both along its normal, is 55.1 mV m/N, along (x, y, z) = (−0.47, 0.72, 0.50). The largest shear coefficient of any cut is 11.3 pC/N in size, with the field along (x, y, z) = (−0.77, 0.00, 0.63), and the shear in a plane that contains the field. The hydrostatic coefficient, which is the polarisation that an equal pressure on all sides gives, is 0.6 pC/N in size. For a field along the polar axis, in whichever sense gives the larger result, the least of the three principal strain coefficients is −3.8 pC/N."]}, "run_times": {"this_property": ["r²SCAN+rVV10 finite-difference Γ-point phonons with their ground state (14 atoms, 60 k-points): 93 s on 16 vCPUs (AMD EPYC).", "r²SCAN DFPT permittivity and Born charges with their ground state (14 atoms, 60 k-points, further k-points of its own for the field's response): 12 s on 16 vCPUs (AMD EPYC).", "r²SCAN+rVV10 single point with Berry-phase polarisation, 5 runs (14 atoms, 5×5×5 k-mesh): 18 to 19 s each on 4 vCPUs, summing to 91 s.", "r²SCAN+rVV10 single point with Berry-phase polarisation, 4 runs (14 atoms, 5×5×5 k-mesh): 9 to 11 s each on 16 vCPUs (AMD EPYC), summing to 38 s.", "Together these used 44 vCPU-minutes."]}}